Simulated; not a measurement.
{"formula": "Nb5Ru6Ge", "space_group": "Immm", "property": "optical response and colour of a metal", "method": {"name": "r²SCAN", "program": "dft", "known_error": "In our tests on 21 metals, its reflectance near 633 nm missed the measured one by 4 percentage points in the median, but by 19 to 28 in copper, TiN and AuAl₂, and in an earlier test by 38 in VN."}, "notes": ["The spectrum is that of independent particles, without local fields or spin–orbit coupling. The free electrons' damping isn't calculated, but taken as 0.1 eV. The transitions between bands are smeared by 0.1 eV, and their lifetimes, which would smooth peaks and dips, are left out.", "A reflectance is a flat surface's at normal incidence, and the colour is that of its mirror reflection in daylight. They and ε are means over polarisations. The film is free-standing and has that mean ε, and the sunlight is AM1.5G. The sphere is far smaller than the wavelength, and a value for a range is a mean over photon energy.", "The lowest plasmon is taken as the first energy at which ε₁ rises through zero with an ε₂ under 2, or under 5 if that zero is sharp. The strongest peak of energy loss can lie far higher. Over 8 eV ε₁ often grazes zero, so the plasmon can be many eV wide, and another zero could have counted. Its energy hasn't been tested against measurement."], "structure": {"cell": {"a": 4.29, "b": 6.738, "c": 12.752}, "sites": [["Nb", "2a", 0, 0, 0], ["Nb", "4i", 0, 0, 0.3261], ["Nb", "4j", 0.5, 0, 0.1474], ["Ru", "4h", 0, 0.2197, 0.5], ["Ru", "8l", 0, 0.2686, 0.1677], ["Ge", "2d", 0.5, 0, 0.5]], "relaxed_in": "r²SCAN", "starting_structure": "a calculated one from the Alexandria database"}, "values": {"unscreened_plasma_energy_of_free_electrons_eV": 3.12, "least_unscreened_plasma_energy_over_polarisations_eV": 2.55, "polarisation_of_plasmon_and_onset": "along a", "lowest_plasmon_eV": 23.58, "interband_onset_eV": null, "reflectance_percent": {"450 nm": 59, "550 nm": 58, "633 nm": 59, "650 nm": 59}, "permittivity_at_633_nm": {"ε1": 11, "ε2": 35}, "interband_ε2": {"0.5 eV": 59, "0.75 eV": 42, "1 eV": 39, "1.25 eV": 38, "1.5 eV": 37, "2 eV": 34, "3 eV": 31, "5 eV": 15}, "colour_CIELAB": {"L*": 81, "a*": 1, "b*": -1, "C*": 1}, "sunlight_absorbed_by_an_opaque_piece_percent": 40, "daylight_through_a_10_nm_film_percent": 12, "width_of_hyperbolic_range_eV": 0.0, "absorption_of_a_small_sphere_in_water_um2_per_um3": {"400 to 700 nm": 7.2, "700 to 1350 nm": 2.9}, "mean_interband_ε2_from_800_to_2500_nm": 41}, "ground_state": {"method": "r²SCAN", "program": "dft", "energy_above_hull_meV_per_atom": 24, "magnetic_order": "none"}, "notes_on_the_results": {"notes": ["The free electrons' plasma energy is 3.12 eV (3.6 along a, 3.1 along b and 2.6 along c). The plasmon is given for light polarised along a, where the crystal conducts best. That polarisation's ε₁ first rises through zero at 0.61 eV, but with an ε₂ of 39 that is too damped to count as a plasmon. The lowest zero that is sharp, or has little loss, is the plasmon at 23.58 eV.", "For light polarised along a, the ε₂ of the transitions between bands is already over 1 at 0.3 eV, the lowest energy that is looked at, so no onset is given. A clear window, in which it stays under 1 just above the plasmon, is looked for only where the plasmon lies under 5 eV.", "At 633 nm, depending on the polarisation, it reflects 61% along a, 56% along b and 59% along c, a contrast of 4 points by the unrounded values.", "The absorption of a small sphere of it in water has no strong, clear peak between 0.5 and 5 eV, but rises to 32 μm² per μm³ by 5 eV. The sphere's plasmon needs ε₁ near −3.5 and a small ε₂.", "From 2.98 eV to 3.47 eV, ε₁ is negative for one polarisation and positive for another, and that is the widest of several such stretches. But to count as hyperbolic it has to be larger in size than ε₂ in both, and no such range is 0.05 eV wide. Within that stretch it comes nearest at 3.19 eV, where ε is −2.0 + 30i along a, 2.3 + 30i along b and −2.1 + 29i along c."]}, "run_times": {"this_property": ["r²SCAN single point with independent-particle optics (12 atoms, 320 k-points, 160-point k-mesh for the optics, 200 bands, k·p interpolation between the k-points): 2.8 min on 4 vCPUs (AMD EPYC)."]}}